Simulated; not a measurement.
{"formula": "Na5AgGe2S7", "space_group": "C2/c", "property": "phonon spectrum", "method": {"name": "harmonic phonons by finite displacements in r²SCAN", "program": "The DFT code for the forces and phonopy 4.13 for the interpolation, with our own scripts for the force constants and sums", "known_error": "In our tests of r²SCAN on insulators without moments, the highest optical frequency at Γ, without any longitudinal shift, was typically 1.3% from the measured one (91 crystals) and the entropy at 298 K 1.2% (62), with nine in ten within about 6 and 4%, but one soft polar mode was 30% too low."}, "notes": ["The force constants are from frozen waves at 6 distinct wavevectors, on a superlattice that is at least 13 Å across.", "The LO–TO splitting is from Born charges and ε∞ found by perturbation theory with r²SCAN.", "The optical frequencies at Γ are without the shift of the longitudinal modes.", "The sums over the modes are given whether or not the crystal survives to each temperature, and leave out anharmonicity and thermal expansion.", "An instability between the calculated wavevectors could be missed, as could a weak one to a uniform strain.", "The Debye temperature is that of a Debye spectrum with the same mean frequency, and can lie far from the usual one, which rests on the sound waves.", "The dispersion's lines are in the reciprocal axes of the conventional cell, and run from Γ up to the wave that doubles the primitive cell. A point with * is interpolated, which is least sure for the lowest branches, and can make a real mode imaginary. At ζ = 0 the longitudinal modes have their shift for that direction.", "Wavevectors q are in the reciprocal axes of the conventional cell. After ≡ comes the shortest equivalent one.", "The remaining notes are on the crystal's structure and ground state.", "r²SCAN puts Cu's and Ag's filled d levels too high, so such a compound's gap is typically 0.6 to 1.1 eV too narrow, and can close."], "structure": {"cell": {"a": 9.154, "b": 10.255, "c": 14.779, "beta": 103.89}, "sites": [["Na", "4a", 0, 0, 0], ["Na", "8f", 0.119, 0.3549, 0.0816], ["Na", "8f", 0.2435, 0.2236, 0.3599], ["Ag", "4e", 0, 0.9166, 0.25], ["Ge", "8f", 0.1592, 0.4223, 0.8603], ["S", "4e", 0, 0.4576, 0.25], ["S", "8f", 0.0625, 0.2368, 0.8928], ["S", "8f", 0.1307, 0.1128, 0.1837], ["S", "8f", 0.1953, 0.4338, 0.4746]], "relaxed_in": "r²SCAN", "starting_structure": "a measured one from the Crystallography Open Database"}, "values": {"has_imaginary_modes": false, "highest_frequency_cm-1": 434, "optical_frequencies_at_gamma_cm-1": [26, 30, 45, 48, 49, 52, 53, 57, 67, 70, 74, 75, 75, 83, 83, 90, 95, 95, 98, 106, 106, 108, 111, 111, 113, 115, 117, 118, 121, 124, 127, 132, 136, 139, 140, 141, 142, 143, 145, 150, 151, 156, 158, 159, 161, 162, 167, 171, 177, 180, 183, 184, 186, 190, 191, 196, 199, 210, 211, 215, 216, 217, 217, 222, 227, 228, 228, 232, 242, 243, 248, 327, 327, 358, 367, 374, 375, 386, 390, 391, 392, 398, 400, 404, 404, 405, 415], "highest_longitudinal_frequency_at_gamma_cm-1": 434, "frequencies_at_zone_boundary_cm-1": {"q = (0, 0, 1/2)": [22, 22, 27, 27, 34, 34, 43, 43, 56, 56, 62, 62, 67, 67, 80, 80, 86, 86, 88, 88, 95, 95, 103, 103, 110, 110, 112, 112, 120, 120, 121, 121, 126, 126, 133, 133, 138, 138, 142, 142, 149, 149, 151, 151, 159, 159, 162, 162, 165, 165, 170, 170, 182, 182, 186, 186, 192, 192, 197, 197, 210, 210, 216, 216, 222, 222, 223, 223, 231, 231, 243, 243, 250, 250, 327, 327, 367, 367, 376, 376, 390, 390, 394, 394, 399, 399, 404, 404, 413, 413], "q = (1/2, 1/2, 1/2)": [28, 29, 37, 39, 46, 51, 51, 53, 58, 64, 65, 68, 73, 76, 78, 83, 86, 87, 92, 95, 96, 98, 99, 100, 105, 106, 112, 112, 114, 114, 121, 122, 127, 129, 130, 134, 137, 138, 140, 142, 145, 149, 151, 151, 155, 155, 160, 166, 167, 169, 174, 174, 181, 182, 183, 185, 188, 188, 201, 201, 209, 212, 215, 216, 218, 220, 224, 225, 230, 232, 237, 239, 241, 242, 326, 326, 361, 366, 375, 377, 386, 386, 388, 393, 398, 400, 402, 413, 417, 430], "q = (1/2, 1/2, 0)": [28, 29, 41, 41, 46, 47, 52, 53, 58, 60, 63, 72, 73, 77, 78, 81, 84, 89, 90, 95, 96, 98, 102, 102, 106, 108, 110, 112, 115, 117, 122, 122, 124, 124, 129, 134, 138, 139, 140, 142, 144, 149, 152, 154, 155, 156, 160, 166, 167, 169, 170, 175, 178, 181, 184, 184, 193, 193, 196, 201, 208, 214, 215, 218, 219, 219, 222, 226, 228, 233, 236, 237, 243, 244, 326, 326, 362, 363, 376, 377, 386, 386, 388, 392, 400, 400, 404, 407, 423, 428], "q = (1, 0, 0)": [28, 29, 43, 48, 51, 53, 56, 58, 62, 68, 68, 70, 72, 76, 76, 80, 80, 92, 92, 92, 94, 98, 100, 100, 106, 110, 114, 116, 116, 117, 120, 124, 128, 130, 131, 135, 136, 138, 140, 141, 147, 148, 153, 156, 156, 159, 160, 160, 167, 172, 172, 173, 174, 177, 180, 184, 192, 192, 203, 205, 208, 209, 215, 217, 221, 222, 223, 224, 227, 229, 229, 229, 238, 243, 326, 327, 356, 358, 374, 375, 385, 390, 392, 395, 404, 405, 411, 413, 420, 421], "q = (1, 0, 1/2) ≡ (0, 1, 1/2)": [29, 29, 46, 46, 53, 53, 55, 55, 63, 63, 68, 68, 72, 72, 80, 80, 86, 86, 90, 90, 99, 99, 108, 108, 110, 110, 112, 112, 115, 115, 116, 116, 130, 130, 132, 132, 136, 136, 141, 141, 150, 150, 156, 156, 158, 158, 159, 159, 169, 169, 170, 170, 175, 175, 186, 186, 190, 190, 206, 206, 208, 208, 216, 216, 218, 218, 225, 225, 227, 227, 230, 230, 241, 241, 326, 326, 357, 357, 374, 374, 388, 388, 394, 394, 405, 405, 412, 412, 420, 420]}, "dispersion_cm-1": {"(ζ, 0, 0)": {"ζ = 0": [0, 0, 0, 26, 32, 45, 48, 49, 52, 53, 59, 68, 69, 75, 75, 75, 83, 83, 90, 95, 95, 98, 106, 106, 108, 111, 112, 113, 115, 117, 118, 121, 124, 128, 134, 136, 139, 140, 141, 143, 145, 146, 150, 151, 158, 159, 161, 162, 162, 170, 171, 177, 182, 183, 184, 186, 190, 191, 196, 199, 210, 211, 215, 217, 217, 221, 222, 227, 228, 232, 242, 243, 248, 248, 327, 327, 365, 367, 374, 375, 390, 391, 393, 398, 400, 403, 403, 405, 415, 415], "ζ = 1/2*": [26, 30, 36, 37, 42, 49, 53, 56, 57, 60, 67, 69, 72, 77, 78, 83, 83, 90, 91, 93, 93, 99, 101, 105, 107, 109, 112, 113, 114, 118, 120, 121, 122, 125, 130, 133, 136, 139, 140, 142, 145, 147, 149, 152, 155, 157, 161, 164, 166, 167, 172, 177, 179, 181, 185, 187, 187, 197, 199, 201, 210, 210, 214, 215, 219, 220, 222, 226, 227, 228, 237, 240, 243, 246, 325, 327, 363, 363, 376, 377, 385, 385, 391, 398, 402, 402, 408, 409, 417, 420], "ζ = 1": [28, 29, 43, 48, 51, 53, 56, 58, 62, 68, 68, 70, 72, 76, 76, 80, 80, 92, 92, 92, 94, 98, 100, 100, 106, 110, 114, 116, 116, 117, 120, 124, 128, 130, 131, 135, 136, 138, 140, 141, 147, 148, 153, 156, 156, 159, 160, 160, 167, 172, 172, 173, 174, 177, 180, 184, 192, 192, 203, 205, 208, 209, 215, 217, 221, 222, 223, 224, 227, 229, 229, 229, 238, 243, 326, 327, 356, 358, 374, 375, 385, 390, 392, 395, 404, 405, 411, 413, 420, 421]}, "(0, ζ, 0)": {"ζ = 0": [0, 0, 0, 26, 30, 45, 48, 49, 52, 53, 57, 67, 69, 75, 75, 75, 83, 83, 94, 95, 96, 98, 106, 106, 108, 111, 111, 113, 115, 118, 121, 124, 127, 127, 132, 137, 139, 140, 141, 142, 144, 145, 150, 154, 155, 158, 159, 161, 165, 167, 171, 177, 180, 184, 186, 188, 191, 194, 196, 199, 210, 211, 216, 217, 217, 219, 222, 228, 228, 228, 241, 242, 243, 251, 327, 328, 358, 367, 374, 375, 386, 390, 391, 393, 398, 403, 404, 405, 408, 434], "ζ = 1/2*": [25, 27, 35, 37, 44, 50, 52, 55, 58, 60, 62, 72, 73, 74, 75, 81, 83, 84, 90, 91, 94, 97, 100, 102, 107, 110, 113, 114, 116, 117, 118, 122, 125, 129, 131, 135, 136, 137, 139, 143, 146, 150, 150, 156, 158, 160, 164, 165, 166, 169, 173, 175, 177, 181, 184, 185, 188, 196, 197, 201, 204, 214, 215, 216, 218, 223, 224, 227, 229, 230, 233, 236, 242, 242, 327, 328, 357, 361, 374, 377, 387, 390, 390, 391, 400, 401, 406, 412, 415, 430], "ζ = 1": [28, 29, 43, 48, 51, 53, 56, 58, 62, 68, 68, 70, 72, 76, 76, 80, 80, 92, 92, 92, 94, 98, 100, 100, 106, 110, 114, 116, 116, 117, 120, 124, 128, 130, 131, 135, 136, 138, 140, 141, 147, 148, 153, 156, 156, 159, 160, 160, 167, 172, 172, 173, 174, 177, 180, 184, 192, 192, 203, 205, 208, 209, 215, 217, 221, 222, 223, 224, 227, 229, 229, 229, 238, 243, 326, 327, 356, 358, 374, 375, 385, 390, 392, 395, 404, 405, 411, 413, 420, 421]}, "(0, 0, ζ)": {"ζ = 0": [0, 0, 0, 26, 30, 46, 48, 49, 52, 53, 57, 68, 69, 75, 75, 75, 83, 83, 90, 95, 95, 98, 106, 106, 108, 111, 112, 113, 117, 118, 120, 121, 124, 128, 133, 136, 139, 140, 141, 143, 145, 146, 150, 151, 158, 159, 161, 161, 162, 167, 171, 177, 180, 183, 184, 186, 190, 191, 196, 199, 211, 211, 215, 217, 217, 222, 226, 227, 228, 232, 242, 243, 248, 251, 327, 327, 367, 368, 375, 378, 390, 391, 393, 395, 398, 400, 403, 405, 411, 415], "ζ = 1/4*": [13, 13, 23, 26, 31, 39, 42, 48, 55, 56, 58, 66, 67, 71, 78, 79, 82, 85, 89, 92, 95, 97, 104, 104, 108, 111, 112, 112, 117, 120, 121, 122, 123, 128, 133, 134, 138, 140, 142, 143, 146, 147, 150, 151, 156, 161, 161, 162, 164, 164, 168, 177, 179, 183, 185, 186, 191, 193, 196, 199, 211, 211, 216, 216, 218, 222, 224, 225, 229, 232, 243, 243, 248, 251, 327, 327, 367, 368, 375, 377, 390, 391, 393, 395, 398, 400, 404, 405, 412, 415], "ζ = 1/2": [22, 22, 27, 27, 34, 34, 43, 43, 56, 56, 62, 62, 67, 67, 80, 80, 86, 86, 88, 88, 95, 95, 103, 103, 110, 110, 112, 112, 120, 120, 121, 121, 126, 126, 133, 133, 138, 138, 142, 142, 149, 149, 151, 151, 159, 159, 162, 162, 165, 165, 170, 170, 182, 182, 186, 186, 192, 192, 197, 197, 210, 210, 216, 216, 222, 222, 223, 223, 231, 231, 243, 243, 250, 250, 327, 327, 367, 367, 376, 376, 390, 390, 394, 394, 399, 399, 404, 404, 413, 413]}}, "density_of_states": {"bin_width_cm-1": 25, "percent_of_modes": [0, 6, 9, 10, 11, 11, 11, 8, 9, 7, 0, 0, 0, 2, 3, 7, 5, 1]}, "mean_frequency_cm-1": 182, "mean_frequency_by_element_cm-1": {"Na": 138, "Ag": 59, "Ge": 211, "S": 222}, "debye_temperature_of_the_mean_frequency_K": 349, "widest_gap_cm-1": 69, "branch_groups": [{"branches": 74, "range_cm-1": [0, 256], "kinetic_energy_percent": {"S": 41, "Na": 40, "Ge": 11}}, {"branches": 2, "range_cm-1": [325, 328], "kinetic_energy_percent": {"S": 83, "Ge": 16}}, {"branches": 14, "range_cm-1": [356, 434], "kinetic_energy_percent": {"S": 74, "Ge": 26}}], "zero_point_energy_meV_per_atom": 33.8, "vibrational_free_energy_meV_per_atom": {"50 K": 33, "100 K": 28, "200 K": 8, "298 K": -22, "600 K": -158, "1000 K": -397}, "vibrational_entropy_J_per_K_mol_atoms": {"50 K": 4.6, "100 K": 12.6, "200 K": 25.4, "298 K": 34.2, "600 K": 50.9, "1000 K": 63.4}, "isochoric_heat_capacity_J_per_K_mol_atoms": {"50 K": 7.8, "100 K": 15.2, "200 K": 21.1, "298 K": 23.0, "600 K": 24.4, "1000 K": 24.8}, "isochoric_specific_heat_at_298_K_J_per_g_K": 0.582, "mean_on_site_force_constant_N_per_m": {"Na": 29, "Ag": 35, "Ge": 268, "S": 118}, "rms_displacement_along_one_axis_at_298_K_Å": {"Na": 0.169, "Ag": 0.21, "Ge": 0.109, "S": 0.132}, "rms_displacement_along_one_axis_at_0_K_Å": {"Na": 0.079, "Ag": 0.061, "Ge": 0.043, "S": 0.059}, "rms_displacement_by_axis_at_298_K_Å": {"Na": {"a": 0.175, "b": 0.17, "c": 0.163}, "Ag": {"a": 0.287, "b": 0.145, "c": 0.163}, "Ge": {"a": 0.113, "b": 0.104, "c": 0.109}, "S": {"a": 0.142, "b": 0.121, "c": 0.133}}}, "ground_state": {"method": "r²SCAN", "program": "dft", "energy_above_hull_meV_per_atom": 0, "magnetic_order": "none"}, "notes_on_the_results": {"notes": ["The zone's boundary is listed only where a wave doubles the cell. The softest mode there has 65% of its kinetic energy on Ag, 16% on S and 12% on Ge, and moves the atoms mostly along a. Ag moves furthest."]}, "run_times": {"this_property": ["r²SCAN single point, 216 runs: from 31 s (30 atoms, 64 k-points) to 3.4 min (60 atoms, 32 k-points) on 16 vCPUs, summing to 5.5 h.", "r²SCAN DFPT permittivity and Born charges with their ground state (30 atoms, 24 k-points, further k-points of its own for the field's response): 6.4 min on 4 vCPUs (Intel Xeon Platinum 8259CL).", "phonopy, phonon spectrum and thermal properties from given force constants (30 atoms): 8 s on 4 vCPUs (AMD EPYC).", "phonopy, phonon density of states from given force constants (30 atoms): 3 s on 4 vCPUs (AMD EPYC).", "phonopy, phonon dispersion from given force constants (30 atoms): 3 s on 4 vCPUs (AMD EPYC).", "Together these used 89 vCPU-hours."]}}